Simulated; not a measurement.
{"formula": "Ta2FePd", "space_group": "P4/mmm", "property": "magnetic moments under pressure", "method": {"name": "r²SCAN, from cells of slightly less and more volume with the shape and atoms relaxed, at 0 K", "program": "dft", "known_error": "In our tests of r²SCAN on three strongly magnetic metals, the net moment's fall with pressure was within 12% of the measured one in two of them, but three times too small in YFe₂, and in 29 crystals whose d ln m/d ln V was 1 or more, another meta-GGA found no magnetic order in half, and typically differed by a factor of two in the rest."}, "notes": ["The values leave out spin–orbit coupling.", "The remaining notes are on the crystal's structure and ground state.", "r²SCAN puts the magnetic metals Cr, Fe and Co too low in energy beside many of their compounds, so one that has been made can seem unstable, most of all where that element is among its competing phases.", "r²SCAN can give a metal moments that are too large, or that the real one lacks, and can choose the wrong order."], "caution": "The crystal's structure or ground state is in some doubt; see the notes after the results.", "values": {"log_moment_slope_with_log_volume": 2.47, "hydrostatic_bulk_modulus_GPa": 208}, "structure": {"cell": {"a": 2.885, "c": 7.339}, "sites": [["Ta", "2g", 0, 0, 0.2244], ["Fe", "1c", 0.5, 0.5, 0], ["Pd", "1d", 0.5, 0.5, 0.5]], "relaxed_in": "r²SCAN", "starting_structure": "a calculated one from the Alexandria database"}, "ground_state": {"method": "r²SCAN", "program": "dft", "energy_above_hull_meV_per_atom": 120, "magnetic_order": "ferromagnetic", "kind_of_order_is_decided_in_this_method": false}, "notes_on_the_results": {"notes": ["With 2% less and more volume (steps of 0.02 in ln V), and the shape and atoms relaxed, in the same magnetic order, the pressure changes by +4.35 and −3.96 GPa, which is a bulk modulus of 208 GPa. Each 1% of volume changes a by 0.34% and c by 0.32%.", "The integral of the spin density's size, which is 0.55 μB per atom, changes by −4.70% when squeezed and by +5.19% when stretched, so d ln m/d ln V is 2.47. The net moment changes by −0.032 and +0.039 μB per formula unit.", "The remaining notes are on the crystal's structure and ground state.", "The magnetic order is undecided, since the lowest states are too close to rank with confidence."]}, "run_times": {"this_property": ["r²SCAN relaxation in a fixed cell, 5 runs (4 atoms, 3,468 k-points, spin-polarised): from 19 s (2 steps) to 45 s (3 steps) on 16 vCPUs (Intel Xeon), summing to 2.5 min."]}}